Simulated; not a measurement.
{"formula": "YVO4", "space_group": "I4_1/amd", "property": "the electronic and static permittivities, Born charges and optical vibrations at Γ", "method": {"name": "the dielectric response, starting from the crystal as relaxed in HSE06+D3", "program": "our DFT code", "run_in": "HSE06+D3", "as_run": ["Our DFT code calculated the response to a field and the vibrations at Γ by perturbation theory in HSE06+D3, for the relaxed crystal. The force constants come from a coarser k-mesh than usual, and are corrected by the change that r²SCAN shows between the two."], "by_quantity": ["birefringence: HSE06+D3, of the electrons alone, at long wavelengths; in size", "refractive index: HSE06+D3, of the electrons alone, at long wavelengths"], "in_general": "Perturbation theory gives the electronic permittivity and, except in most magnets, the Born charges. Where it can't take the ground state's functional, another stands in. Harmonic vibrations give the ions' part. Against measurements, r²SCAN's electronic permittivity was typically 5% off (HSE06's 2%), at worst 31% high or 66% low, and the top frequency 3%. Across 120 crystals, r²SCAN's static permittivity was typically 4% off below 20, and 21% above. Our DFT code gives the electrons' response and force constants. A repeat uses VASP. Our own scripts take slopes where runs give only forces or Berry phases, impose symmetry and sum rules, find the modes, and apply Gonze and Lee's formulas."}, "notes": ["Our DFT code calculated the response to a field and the vibrations at Γ by perturbation theory in HSE06+D3, for the relaxed crystal. The force constants come from a coarser k-mesh than usual, and are corrected by the change that r²SCAN shows between the two."], "structure": {"origin_choice": 2, "cell": {"a": 7.063, "c": 6.234}, "sites": [["Y", "4a", 0, 0.75, 0.125], ["V", "4b", 0, 0.25, 0.375], ["O", "16h", 0, 0.066, 0.2018]], "relaxed_in": "HSE06+D3", "starting_structure": "a measured one from the Crystallography Open Database"}, "values": {"electronic_permittivity": 3.77, "static_permittivity": 10.9, "refractive_index": 1.942, "birefringence": 0.173, "lowest_optical_vibration_at_Γ_in_cm⁻¹": 88, "highest_vibration_at_Γ_without_the_longitudinal_shift_in_cm⁻¹": 955, "highest_vibration_at_Γ_with_the_longitudinal_shift_in_cm⁻¹": 1007}, "notes_on_the_results": {"notes": ["Electronic permittivity ε∞, with the ions held: 3.54 in the plane of a and b and 4.22 along c, with a mean of 3.77. Well below the gap and above the vibrations, the mean gives a refractive index of 1.942, and the birefringence is 0.173, with the higher index for a field along c.", "Born charges in e, as means over directions: Y +4.34, V +4.01 (principal values +3.56, +3.56 and +4.91), O −2.09 (principal values −3.96, −1.48 and −0.83).", "Static permittivity, with the ions free and the cell held: 8.98 in the plane of a and b and 14.7 along c, with a mean of 10.9. Of the 7.11 that the ions add to the mean, 2.95 comes from the vibration at 237 cm⁻¹ (kinetic energy 52% Y and 43% O), 1.75 from that at 202 cm⁻¹ (41% O, 37% Y and 22% V) and 0.96 from that at 816 cm⁻¹ (67% O and 33% V). The polar vibrations' mean frequency, weighted by what each adds and taken over inverse squares, is 254 cm⁻¹.", "Optical vibrations at Γ, without the longitudinal shift, run from 88 to 955 cm⁻¹, and number 33. The lowest one's kinetic energy is 100% O, and the highest one's 100% O. With the field that a long polar wave brings, the highest frequency in any direction is 1007 cm⁻¹, and that vibration's kinetic energy is 66% O and 34% V."]}, "run_times": {"this_calculation": ["Our DFT code, HSE06+D3 DFPT Γ-point phonons with their ground state (12 atoms, 45 k-points): 5.2 min on 16 vCPUs (AMD EPYC).", "Our DFT code, r²SCAN DFPT Γ-point phonons with their ground state, 2 runs (12 atoms): 48 s (4×4×4 k-mesh) and 53 s (45 k-points) on 16 vCPUs.", "Our DFT code, HSE06 single point (12 atoms, 3×3×3 k-mesh): 12 s on 16 vCPUs (AMD EPYC).", "Our DFT code, HSE06 DFPT permittivity and Born charges with their ground state (12 atoms, 3×3×3 k-mesh): 58 s on 16 vCPUs (AMD EPYC).", "Together these used 2.2 vCPU-hours."]}}